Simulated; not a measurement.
{"formula": "PtCuAg2", "space_group": "Pmm2", "property": "orbital make-up of the electronic states", "method": {"name": "r²SCAN, with Löwdin's projections of the states", "program": "our DFT code", "known_error": "In our tests on 61 crystals, our DFT code and VASP agreed within 0.05 eV on a centre and 1 point on a share nine times in ten, but another choice of orbitals often changes a share by 10 to 60% of itself, and typically moves a centre by 0.1 eV, or by 0.3 for an early metal's d and 0.7 for a metal's p."}, "notes": ["Our DFT code projects the states on free atoms' orbitals, made orthogonal by Löwdin's method, and our own script averages over energy, so counts and shares are approximate.", "A shell's centre is the mean energy of the middle 80% of its filled states, over all its element's atoms, and its marks are the means around their 10% and 90% points. Its count includes its share of the bonds, so a formally empty shell has one too.", "Energies are from the Fermi level, and states are counted down to −12 eV. A shell may have gaps between its marks, so its centre is a mean and needn't be a level. Weight in a distant band can pull a mark far out, and the centre too.", "Densities of states are of both spins, and are converged to about 5%, except beside narrow peaks and in dips. Those at the Fermi level are averaged over about 0.1 eV, so beside a steep edge they take in its tail.", "These states are calculated without spin–orbit coupling, which would split Pt 5d."], "caution": "Some of these results are doubtful; see the notes after them.", "values": {"filled_shells": {"Pt 5d": {"electrons_per_atom": 9.3, "centre_eV": -2.59, "lower_mark_eV": -5.2, "upper_mark_eV": -0.8}, "Cu 3d": {"electrons_per_atom": 9.8, "centre_eV": -2.25, "lower_mark_eV": -3.8, "upper_mark_eV": -1.1}, "Ag 4d": {"electrons_per_atom": 9.8, "centre_eV": -4.68, "lower_mark_eV": -6.0, "upper_mark_eV": -2.7}}, "states_at_the_fermi_level_per_eV_per_atom": 0.29, "mean_states_per_eV_per_atom_in_ranges_from_the_fermi_level": {"−1.5 to 0 eV": 0.95, "−0.3 to 0 eV": 0.36, "0 to 0.3 eV": 0.27, "0 to 1.5 eV": 0.25}, "shares_at_the_fermi_level_percent": {"Pt 5d": 27, "Cu 3d": 13, "Ag 4d": 8, "the rest": 52}, "states_at_the_fermi_level_per_eV_per_atom_of_its_element": {"Pt 5d": 0.32, "Cu 3d": 0.15, "Ag 4d": 0.045}}, "structure": {"cell": {"a": 2.832, "b": 3.749, "c": 5.788}, "sites": [["Pt", "1a", 0, 0, 0], ["Cu", "1d", 0.5, 0.5, 0.2121], ["Ag", "1a", 0, 0, 0.4698], ["Ag", "1d", 0.5, 0.5, 0.7339]], "relaxed_in": "r²SCAN", "starting_structure": "a calculated one from the Alexandria database"}, "ground_state": {"method": "r²SCAN", "program": "our DFT code", "energy_above_hull_meV_per_atom": 83, "magnetic_order": "none"}, "notes_on_the_results": {"notes": ["Within 1.5 eV of the Fermi level the density of states, per eV and atom and averaged over about 0.1 eV, is highest (1.69) at the lower end of that range. Within 1.5 eV of the Fermi level it is lowest (0.24) at +0.55 eV.", "The rest of the states lies in shells that aren't named, such as most elements' outer s, or in no orbital, as between the atoms. At the Fermi level it is so large that the named shells are a poor description. Most metals' empty p shells aren't projected on, so their neighbours' counts and shares take in part of that weight."]}, "run_times": {"this_property": ["Our DFT code, r²SCAN single point with density of states (4 atoms, 780 k-points, 4,968-point k-mesh for the density of states): 2.8 min on 4 vCPUs (Intel Xeon)."]}}